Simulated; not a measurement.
{"formula": "Li2In2SiSe6", "space_group": "Cc", "property": "point defect", "of": {"defect": "Li on In's site", "site": ["In", "4a", 0.3441, 0.0674, 0.0095]}, "method": {"name": "HSE06 supercell at one k-point, with the atoms held where r²SCAN+rVV10 left them after a search in PBEsol, and corrected for its size", "program": "VASP 6.6.1, with our DFT code for the band gap and the permittivities, and pydefect 0.10.1 for the correction", "known_error": "This sort of defect wasn't checked systematically, but donors' levels deeper than 0.1 eV were 0.3 eV from measured ones on average, and anion vacancies' 0.5 eV; it binds localised holes less deeply than our study in r²SCAN, by up to 2 eV in the widest gaps."}, "notes": ["Charges from 0 to −2 were calculated, in a supercell of 66 atoms whose images lie 12.6 Å apart. There, at one mean-value k-point, away from Γ, VASP relaxed 13 defect structures with PBEsol, and then, with r²SCAN+rVV10, the best at each charge that the defect held. A relaxation stops, often at its first step in the second functional, once it is predicted to gain under 4 meV more in the first or 8 meV in the second, and that gain is counted. One that runs out of steps may have up to 50 meV left. The size correction (after Kumagai and Oba) uses a static permittivity of 8.8 to 10.7 by axis. Of two sites it is on the one that is lowest at a charge of −2, by 0.04 eV in PBEsol. Its other charges were started only there, and on another site its levels may differ.", "This Li has no valence electron left to give once the defect's charge is −2, so at 0 the further holes are on the host's atoms. Only the nearest neighbours are listed, so longer bonds may be left out.", "The remaining notes are on the crystal's structure and ground state.", "The gap in r²SCAN+rVV10 is typically 20 to 30% too narrow, by our tests."], "caution": "Some of these results are doubtful; see the notes after them.", "structure": {"cell": {"a": 12.67, "b": 7.368, "c": 12.614, "beta": 109.92}, "sites": [["Li", "4a", 0, 0.1016, 0], ["Li", "4a", 0.2102, 0.3007, 0.6654], ["In", "4a", 0.0222, 0.4035, 0.3127], ["In", "4a", 0.3441, 0.0674, 0.0095], ["Si", "4a", 0.2749, 0.2328, 0.2516], ["Se", "4a", 0.0178, 0.2544, 0.4978], ["Se", "4a", 0.1979, 0.2638, 0.0627], ["Se", "4a", 0.2044, 0.0191, 0.8029], ["Se", "4a", 0.2305, 0.4795, 0.335], ["Se", "4a", 0.3959, 0.2364, 0.6222], ["Se", "4a", 0.4635, 0.2485, 0.3021]], "relaxed_in": "r²SCAN+rVV10", "starting_structure": "a measured one from the Crystallography Open Database"}, "values": {"host_band_gap_eV": 2.46, "stable_charges": [0, -2], "further_charges_may_be_stable": true, "transition_levels": [{"charges": "0/-2", "above_valence_band_eV": 1.02, "below_conduction_band_eV": 1.44}]}, "ground_state": {"method": "r²SCAN+rVV10", "program": "our DFT code", "energy_above_hull_meV_per_atom": 0, "magnetic_order": "none"}, "notes_on_the_results": {"notes": ["VASP then ran HSE06 on three of the defect's structures and on the perfect cell, with the atoms held. Those are the states that were stable in r²SCAN or might become so, and the hybrid hasn't tested any other charge. The valence-band top is the perfect cell's highest level, moved by r²SCAN's step from its k-point to the true top, and the gap of 2.5 eV is HSE06's by our DFT code.", "As the Fermi level rises through the gap, the defect's charge goes from 0 to −2. (0/−2) lies 1.02 eV above the valence-band top and 1.44 eV below the conduction-band bottom. It takes more than one electron at once (negative U), and there the charge −1 lies 0.18 eV higher. No positive state was found to be stable in the gap.", "Counting from the valence-band top, the study from r²SCAN+rVV10's energies, in the same gap, has (0/−1) unsettled at 0.54 eV; (−1/−2) at 1.14 eV. That study's energy at a charge of −1 isn't plain r²SCAN's, whose self-interaction tends to spread a carrier. The trapped hole's energy is taken from its orbital, as calculated in the same structure without that carrier.", "At a charge of −2, it has 4 Se at 2.59 to 2.64 Å, where In had 4 Se at 2.62 Å, and one Li atom has moved 0.7 Å towards the defect's site. At a charge of 0, it has 4 Se at 2.42 to 2.61 Å, where In had 4 Se at 2.62 Å, and lies 0.7 Å off the site, and one Se atom has moved 1.2 Å towards the defect's site, and two Se have formed a bond of 2.43 Å.", "With self-interaction taken out, the study in r²SCAN traps a hole 1.14 eV from the valence-band top, at a charge of −1. Methods can differ by half an eV or more on such a carrier, even on one structure.", "No run was made at a positive charge, since the search stops where PBEsol shows no level of the defect's own for more holes, so such a state isn't ruled out.", "HSE06 often makes so wide a gap too narrow, by a few tenths of an eV or, in the widest, by over 2 eV, so levels may lie further from one edge or both than is given, and one just inside the true gap may be missed."]}, "run_times": {"this_property": ["Our DFT code, r²SCAN single point (22 atoms, 24 k-points): 23 s on 4 vCPUs (AMD EPYC).", "Our DFT code, r²SCAN single point (22 atoms, 75 k-points): 15 s on 16 vCPUs (AMD EPYC).", "Our DFT code, r²SCAN single point with band energies (22 atoms, 24 k-points, bands at 54 k-points): 36 s on 16 vCPUs (Intel Xeon).", "Our DFT code, r²SCAN single point with band energies (22 atoms, 24 k-points, bands at 5 k-points): 22 s on 4 vCPUs (AMD EPYC).", "Our DFT code, HSE06 single point (22 atoms, 24 k-points): 2.8 min on 32 vCPUs (Intel Xeon).", "Our DFT code, r²SCAN single point with band energies (22 atoms, 32 k-points, bands at 4 k-points): 57 s on 4 vCPUs (Intel Xeon).", "Our DFT code, r²SCAN DFPT Γ-point phonons, permittivity and Born charges with their ground state (22 atoms, 30 k-points, further k-points of its own for the field's response): 7.0 min on 16 vCPUs (Intel Xeon).", "pydefect, finite-size charge corrections, 19 runs: 2 to 3 s each on 4 vCPUs, summing to 42 s.", "Its runs, timed or not, include those on the perfect crystal, and the semilocal search for the defect's structures."]}}